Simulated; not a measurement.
{"fragment": "HCOO", "formula": "CHO2", "covered_by": "CO*, 10 in the cell, or 9.8 a nm²", "face": "Ru(0001)", "about": "Part of a network of reactions for the thermal atomic layer deposition of Ru on itself. The slab was cut from the crystal at rev-vdW-DF2's lattice (a = 2.711, c = 4.276 Å), and is 6.4 Å thick, with its lowest 50% of atoms held. In rev-vdW-DF2's tests of this slab with Cl, CO and an adatom, a finer k-mesh than the energies' moved an energy of adsorption by up to 0.01 eV (0.5%), a wider cell (where the site was the same) by 0.01 eV (0.6%), and more held layers by 0.07 eV (3.3%), where the percentages are of those energies' mean size.", "method": "Plane-wave PAW DFT in our DFT code. rev-vdW-DF2 made the structures and vibrations, from starts that learned potentials proposed, and r²SCAN+rVV10, optB88-vdW and RPBE are single points on those structures. optB88-vdW is close kin to rev-vdW-DF2, so their agreement shows little. RPBE has no dispersion, so it binds large fragments too weakly, to the slab and to each other. A star marks what is adsorbed. Energies are electronic, with no zero-point energy unless they say so. PET-MAD ran with D3 dispersion. The slab is Ru64, with its lowest 32 atoms held, in a cell of 1.02 nm² by 22.5 Å, with a dipole correction. Its k-mesh is 2×2 shifted for structures and 3×3 shifted for energies, which are extrapolated from a Gaussian smearing of 0.2 eV. Each energy had a search for lower electronic states. rev-vdW-DF2's also tested for a magnet, and the other methods have spin only where it found one. In a bond or a structure the slab's atoms are marked (s) and the layer's (l), and z is from the slab's highest atom under the layer alone. Atoms count as bonded within 1.22 times the sum of their covalent radii plus 0.1 Å, and hollows of different stacking aren't told apart. Wavenumbers are with the slab held still, so by the reduced mass the stretch of a bond to one of its atoms is too low, by up to about half where that atom is much the lighter. The layer is held still too, so the stretch of a heavy atom's bond to one of its light atoms can be several times too low. The layer's copies are spectators, and whatever the equation names is added to them. Every structure has that same count, which stay whole on the slab but are arranged anew, and its energy is taken against the layer alone, as its own search arranged it, which needn't be the lowest way. What is added can squeeze the spectators into the rest of a small cell, which can cost more than on a wide face at this coverage. Only a metal atom that is added, bare or in a complex, may bond to spectators, and not if one of its ligands is their like. Any other bond to one counts as another species, and so as another step. Whether such a layer would form, or last at a process's temperature, isn't tested here.", "the_layer_alone_in_rev-vdW-DF2": {"copies_by_their_bonds": {"C to 3 Ru": 7, "C to 1 Ru": 3}}, "known_errors": ["Against 9 binding energies of H, O and small molecules on Ru, Rh and Ir, derived from measurements, the mean absolute error was 0.33 eV (29% of the mean size) in rev-vdW-DF2, 0.49 (43%) in r²SCAN+rVV10, 0.33 (29%) in optB88-vdW and 0.29 (25%) in RPBE. In rev-vdW-DF2, all of them were too strong. RPBE's error is mostly that of NH₃ and two alkanes, which it binds too weakly or not at all. In rev-vdW-DF2, 7 differences between them of over 0.2 eV (0.61 on average) were 25% off, and 100% had the right sign. So rev-vdW-DF2 missed our pass mark (0.2 eV and 25%, with differences under 50% off and 85% right in sign). Trends between faces are barely tested. No measured case had a halogen, a precursor or a large ligand, or was on Mo or a compound.", "That check is of clean faces. Among spectators only two values were checked, water's binding among O on Ru and CO's barrier to burning among O on Rh (with 0.44 of a layer, against the measured 0.5), and the mean absolute error was 0.18 eV (20% of the mean size) in rev-vdW-DF2, 0.33 (37%) in r²SCAN+rVV10, 0.18 (21%) in optB88-vdW and 0.27 (30%) in RPBE. These are too few for a pass.", "A lower arrangement may exist. A fragment that is no step's reactant has seldom had such a start.", "Of 161 random states and tops on covered faces, a search twice as long from another seed found one lower by over 0.1 eV for 29 (18%), by 1.12 eV at most, and only a higher one for 25. It found one for 1 of the 2 that had none.", "In 14 random cases with no spin in the narrower cells, VASP's r²SCAN+rVV10 gave the saddles' heights over their two ends within 0.008 eV of this program's on average (1.0% of their mean size), and 0.04 eV at worst."], "search": "The learned potential PET-MAD relaxed 72 starts, and then 32 changes to the lowest. Another learned potential relaxed the lowest again. DFT relaxed 5 of the proposed structures.", "reaction": "2 H2O(g) + CH4(g) → HCOO* + 3.5 H2(g)", "its_energy_eV": {"covered": {"rev-vdW-DF2": 0.85, "r²SCAN+rVV10": 0.87, "optB88-vdW": 0.71, "RPBE": 2.34, "range": "1.63 eV, 137% of their mean size (0.16 eV without RPBE)", "signs": "agree"}, "clean": {"rev-vdW-DF2": 0.67, "r²SCAN+rVV10": 0.73, "optB88-vdW": 0.54, "RPBE": 1.57}}, "rise_from_the_clean_face_eV": {"rev-vdW-DF2": 0.18, "r²SCAN+rVV10": 0.14, "optB88-vdW": 0.17, "RPBE": 0.78, "range": "0.64 eV, 202% of their mean size (0.04 eV without RPBE)", "signs": "agree"}, "in_rev-vdW-DF2": {"bonded": "O to 2 Ru; O to 1 Ru", "bonded_on_the_clean_face": "O to 1 Ru (×2)", "bonds_to_the_slab_Å": {"O1–Ru(s)": [2.27, 2.28], "O4–Ru(s)": [2.12]}, "own_bonds_Å": {"O1–C2": 1.3, "C2–H3": 1.1, "C2–O4": 1.25}, "bader_charge_e": -0.49, "bader_charges_e": {"O1": -1.09, "C2": 1.55, "H3": 0.15, "O4": -1.09}, "work_function_eV": {"the_layer_alone": 6.91, "with_it": 6.55}, "wavenumbers_cm-1": "145 151 212 289 326 329 735 963 1190 1303 1476 3024", "to_the_nearest_spectators_Å": ["C2–O(l) 2.74", "C2–O(l) 2.74", "O4–C(l) 3.02"], "structure_Å": "O1 0.00 0.00 1.79; C2 -0.95 -0.55 2.49; H3 -0.85 -0.49 3.59; O4 -1.94 -1.13 2.00; Ru(s) 0.56 -1.19 -0.07; Ru(s) -0.75 1.08 -0.07; Ru(s) -2.11 -1.22 -0.12; O(l) 0.61 -2.81 2.59; O(l) -2.13 1.92 2.59; C(l) -2.13 -4.11 1.53"}, "run_times": ["a search for a fragment's layers with the learned potential PET-MAD (104 atoms): 2,716 s on 16 vCPUs (AMD EPYC).", "anneals by molecular dynamics, and relaxations with a learned potential, and not DFT (84 atoms): 67 s on one shared H100.", "relaxations with a learned potential, and not DFT, 2 runs (84 to 88 atoms): 2 to 3 s each on one shared H100.", "rev-vdW-DF2 relaxation of a slab in our DFT code, 9 runs (84 to 88 atoms): 60 to 253 s each on 16 vCPUs (AMD EPYC, Intel Xeon).", "rev-vdW-DF2 single point on a slab in our DFT code, with a search for lower electronic states, 3 runs (84 to 88 atoms): 22 to 668 s each on 16 vCPUs (AMD EPYC, Intel Xeon).", "a search for a fragment's poses with the learned potential PET-MAD (68 atoms): 210 s on 16 vCPUs (AMD EPYC).", "a search for a fragment's poses among spectators with the learned potential PET-MAD (88 atoms): 460 s on 16 vCPUs (AMD EPYC).", "r²SCAN+rVV10 single point on a slab in our DFT code, with a search for lower electronic states, 2 runs (84 to 88 atoms): 137 to 511 s each on 16 vCPUs (AMD EPYC, Intel Xeon).", "optB88-vdW single point on a slab in our DFT code, with a search for lower electronic states, 2 runs (84 to 88 atoms): 42 to 174 s each on 16 vCPUs (AMD EPYC, Intel Xeon).", "RPBE single point on a slab in our DFT code, with a search for lower electronic states, 2 runs (84 to 88 atoms): 32 to 47 s each on 16 vCPUs (AMD EPYC).", "rev-vdW-DF2 force constants of an adsorbate by finite differences in our DFT code (88 atoms): 370 s on 16 vCPUs (AMD EPYC)."]}